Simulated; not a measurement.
{"material": "R-3m Al₄C₃(0001) on Fdd2 PdF₄(110)", "family": "junctions of semiconductors and insulators", "design": {"substrate": "PdF4", "film": "Al4C3", "fit": 1}, "method": "One abrupt interface between two stoichiometric slabs in vacuum, at 0 K, with the film strained to the substrate. Indices are on the axes of each space group's standard setting. Each crystal was relaxed beforehand in r²SCAN+rVV10 in VASP. The learned potential PET-MAD ranked its faces and endings, and with D3 chose the arrangement, and but for magnetic metals and some other magnets set the film's thinning and inner displacements and each slab's far face, which DFT holds as they are. r²SCAN+rVV10 in our DFT code (PAW, 480 eV, dipole correction) relaxed up to 6 Å on each side of the interface, and the same atoms of each slab alone, for up to three pairs of endings. The values are those of the pair with the highest work of separation less the cost of its two cuts, which is the potential's less what the bare slabs gain in DFT. Band edges are those of the unstrained bulk crystals in HSE06, plus any spin–orbit shift from r²SCAN in VASP, lined up by the atoms' potentials in each slab's middle, and followed to the interface along any field there.", "check_against_measurements": {"summary": "The valence offsets were compared with published measurements on 103 pairs, whatever face was measured, and the conduction offsets on 40, many of them derived from measured gaps. They were 0.91 and 0.93 eV off (root mean square). Half of the valence offsets were within 0.38 eV, but 19 missed by over 1 eV, and the worst by 3.9 eV. Sorted afterwards, those with a face that is said to be made neutral by a partly filled plane, or with a warning of a field, did no better than predicting no change, and those with a gap of over 6 eV were about 1.2 eV off. The work and the dipole are unchecked. About a fifth of the library was added after this comparison: most of its magnets, ordered alloys and semimetals, every crystal of over 24 atoms, and those with Pr, Nd or a noble gas.", "properties": {"valence offset": {"bar": "missed, with a mean error in a change of 0.92 eV, against a bar of 0.35 and 1.76 for predicting no change", "least_change_taken_as_resolved": "0.95 eV"}, "conduction offset": {"bar": "missed, with a mean error in a change of 0.70 eV, against a bar of 0.35 and 1.42 for predicting no change", "least_change_taken_as_resolved": "0.95 eV"}}}, "known_limit": "Our DFT code often warns that a k-mesh, which is shifted off Γ, lacks the crystal's symmetry. For 107 bulk crystals with that warning, the HSE06 gaps were within 0.1 eV of VASP's. Its effect on the slabs is untested.", "warnings": ["Nothing tests how far the two crystals would react in time, or whether this interface could be grown. Other faces, endings or oxygen contents can give very different values."], "caution": "Some of these results are doubtful; see the notes after them.", "substrate": {"formula": "PdF4", "space_group": "Fdd2", "lattice_lengths_A": [9.1, 9.437, 5.586], "face": "(110)", "cells_in_the_ending": 1, "outer_planes_before_relaxing": "F, F at 0.6 Å, Pd₂F₂ at 1.8 Å, F₂ at 2.1 Å (the cut goes through a plane of F₂, and leaves it partly filled, with F)", "on_the_relaxed_bare_face": "each element's outermost atom lies at a depth of 0.0 Å for F and 1.8 Å for Pd", "hse06_gap_eV": 2.96, "r2scan_rvv10_gap_without_spin_orbit_coupling_eV": 1.27, "spin_orbit_coupling_included": true, "bare_ionisation_energy_eV": 10.72, "bare_electron_affinity_eV": 7.76}, "film": {"formula": "Al4C3", "space_group": "R-3m", "lattice_lengths_A": [3.33, 3.33, 24.898], "face": "(0001)", "cells_in_the_ending": 1, "outer_planes_before_relaxing": "Al, C at 0.3 Å, Al at 2.2 Å", "on_the_relaxed_bare_face": "each element's outermost atom lies at a depth of 0.0 Å for Al and 0.3 Å for C", "note": "The lattice lengths are the unstrained crystal's, and the bare levels the strained film's.", "hse06_gap_eV": 2.14, "r2scan_rvv10_gap_without_spin_orbit_coupling_eV": 1.67, "spin_orbit_coupling_included": false, "bare_ionisation_energy_eV": 4.24, "bare_electron_affinity_eV": 2.1}, "fit": "4 cells of Al₄C₃(0001) on 1 of PdF₄(110), with [10-10] along [001], in 36.6 Å² and 154 atoms; the film is strained by −1.6% and −3.2% in the plane and +0.6% along its normal", "values": {"valence_offset_eV": 2.1, "conduction_offset_eV": 1.29, "work_of_separation_J_per_m2": 3.29, "shortest_distance_across_A": 1.67, "interface_dipole_eV": -4.38, "alignment": "staggered (type II), with the lower conduction edge in PdF₄ and the higher valence edge in Al₄C₃"}, "standard_errors": {"valence_offset_eV": 0.2, "conduction_offset_eV": 0.2, "interface_dipole_eV": 0.2}, "definitions": {"valence_offset_eV": "The film's valence edge less the substrate's.", "conduction_offset_eV": "The film's conduction edge less the substrate's.", "work_of_separation_J_per_m2": "The energy to part the interface into two relaxed slabs, with the film still strained.", "shortest_distance_across_A": "The shortest distance between an atom of the substrate and one of the film.", "interface_dipole_eV": "How far joining raises the film's levels against the substrate's, from where a common vacuum level puts them.", "standard_errors": "Rough allowances for tied endings, a field in a slab, charge in r²SCAN's bands or a semimetal's gap on the k-mesh. They aren't statistical, and leave out the method's own error."}, "search": ["the learned potential PET-MAD, with D3's dispersion, relaxed 32 placings, and has a work of separation of 3.31 J/m² for this one", "PdF₄ ends, before relaxing and in one cell of its face, in F, F at 0.6 Å, Pd₂F₂ at 1.8 Å, F₂ at 2.1 Å (the cut goes through a plane of F₂, and leaves it partly filled, with F)", "Al₄C₃ ends, before relaxing and in one cell of its face, in Al, C at 0.3 Å, Al at 2.2 Å"], "other_endings": [], "bonding": "shortest distance across 1.67 Å (Al–F, the film's atom first); contacts within 1.17 times their covalent radii and 0.7 Å of both atoms' shortest: Al–F 8.2 per nm² at 1.67–1.76 Å", "structure": {"cell_A": [[5.586, 0.0, 0.0], [0.0, 6.555, 0.0], [0.0, 0.0, 64.0]], "symbols": "F F F F Pd Pd F F F F F F F F Pd Pd F F F F F F F F Pd Pd F F F F F F F F Pd Pd F F F F F F F F Pd Pd F F F F F F F F Pd Pd F F F F F F F F Pd Pd F F F F Al C Al C Al C Al Al C Al C Al C Al Al C Al C Al C Al Al C Al C Al C Al Al C Al C Al C Al Al C Al C Al C Al Al C Al C Al C Al Al C Al C Al C Al Al C Al C Al C Al Al C Al C Al C Al Al C Al C Al C Al Al C Al C Al C Al", "substrate_atoms": 70, "positions_from_the_learned_potential_A": [[5.56, 5.59, 7.67], [0.2, 2.62, 8.1], [4.19, 0.56, 9.32], [1.39, 0.6, 9.37], [5.47, 5.81, 9.5], [1.31, 2.52, 9.56], [1.38, 4.46, 9.7], [4.21, 4.48, 9.65], [0.03, 2.36, 10.88], [2.75, 2.42, 10.94], [5.54, 6.06, 11.49], [2.83, 6.07, 11.53], [1.42, 3.99, 12.67], [4.18, 4.02, 12.67], [2.7, 2.67, 12.86], [4.1, 5.95, 12.86], [4.19, 1.32, 13.03], [1.43, 1.35, 13.05], [2.84, 5.82, 14.2], [0.0, 5.83, 14.21], [2.79, 2.93, 14.79], [0.05, 2.94, 14.79], [4.24, 0.86, 15.95], [1.4, 0.87, 15.96], [5.5, 6.08, 16.14], [1.31, 2.8, 16.14], [1.4, 4.73, 16.31], [4.24, 4.74, 16.32], [0.05, 2.66, 17.48], [2.79, 2.67, 17.49], [0.0, 6.32, 18.06], [2.84, 6.33, 18.07], [1.44, 4.26, 19.23], [4.19, 4.26, 19.24], [2.71, 2.92, 19.41], [4.11, 6.2, 19.41], [4.19, 1.57, 19.59], [1.44, 1.58, 19.6], [2.84, 6.06, 20.76], [0.0, 6.07, 20.76], [2.79, 3.17, 21.34], [0.05, 3.18, 21.35], [4.24, 1.1, 22.5], [1.4, 1.11, 22.51], [5.5, 6.32, 22.69], [1.31, 3.04, 22.69], [1.4, 4.97, 22.86], [4.24, 4.98, 22.87], [0.05, 2.9, 24.03], [2.79, 2.91, 24.04], [0.0, 0.01, 24.61], [2.84, 0.02, 24.62], [1.37, 4.42, 25.96], [4.17, 4.5, 25.86], [2.7, 3.12, 25.98], [4.11, 6.45, 25.95], [4.22, 1.83, 26.07], [1.4, 1.82, 26.15], [2.87, 6.39, 27.33], [0.06, 6.5, 27.29], [2.8, 3.09, 27.92], [4.52, 4.81, 28.97], [4.33, 1.0, 29.48], [1.49, 1.1, 29.49], [0.08, 6.26, 29.19], [1.39, 3.04, 29.3], [1.54, 4.97, 29.05], [2.99, 4.25, 31.12], [0.26, 2.96, 31.04], [0.18, 5.94, 31.16], [4.93, 1.13, 56.33], [3.06, 1.13, 56.05], [3.06, 1.13, 54.12], [4.92, 1.13, 53.1], [3.98, 2.77, 52.12], [3.99, 2.78, 50.21], [4.9, 1.14, 49.86], [3.99, 2.78, 48.03], [4.91, 1.14, 47.68], [4.92, 1.14, 45.77], [3.98, 2.77, 44.77], [0.26, 2.78, 43.77], [0.26, 2.78, 41.86], [3.97, 2.78, 41.51], [3.06, 4.41, 39.68], [3.98, 2.78, 39.33], [3.98, 2.77, 37.41], [3.06, 1.13, 36.44], [4.94, 1.15, 35.39], [4.94, 1.16, 33.47], [0.24, 6.05, 32.9], [4.93, 4.41, 56.33], [3.06, 4.41, 56.05], [3.06, 4.41, 54.12], [4.92, 4.41, 53.1], [3.98, 6.05, 52.12], [3.99, 6.05, 50.21], [4.9, 4.41, 49.86], [3.99, 6.05, 48.03], [4.91, 4.41, 47.68], [4.92, 4.41, 45.77], [3.98, 6.05, 44.77], [0.26, 6.05, 43.77], [0.26, 6.05, 41.86], [3.97, 6.05, 41.51], [3.06, 1.14, 39.68], [3.98, 6.05, 39.33], [3.99, 6.06, 37.41], [3.05, 4.41, 36.46], [4.9, 4.41, 35.42], [4.91, 4.41, 33.53], [0.24, 2.81, 32.78], [2.14, 2.77, 56.33], [0.26, 2.77, 56.05], [0.27, 2.77, 54.12], [2.13, 2.77, 53.1], [1.19, 4.41, 52.12], [1.19, 4.41, 50.21], [2.11, 2.78, 49.86], [1.2, 4.41, 48.03], [2.12, 2.78, 47.68], [2.13, 2.77, 45.77], [1.19, 4.41, 44.77], [3.05, 4.41, 43.77], [3.05, 4.41, 41.86], [1.18, 4.41, 41.51], [0.27, 6.05, 39.68], [1.18, 4.41, 39.33], [1.19, 4.42, 37.42], [0.26, 2.78, 36.46], [2.1, 2.79, 35.42], [2.1, 2.77, 33.51], [3.04, 1.13, 33.15], [2.14, 6.05, 56.33], [0.26, 6.05, 56.05], [0.27, 6.05, 54.12], [2.13, 6.05, 53.1], [1.19, 1.13, 52.12], [1.19, 1.14, 50.21], [2.11, 6.05, 49.86], [1.2, 1.14, 48.03], [2.12, 6.05, 47.68], [2.13, 6.05, 45.77], [1.19, 1.14, 44.77], [3.05, 1.14, 43.77], [3.05, 1.14, 41.86], [1.18, 1.14, 41.51], [0.27, 2.78, 39.68], [1.18, 1.14, 39.33], [1.19, 1.13, 37.41], [0.26, 6.06, 36.44], [2.11, 6.02, 35.41], [2.13, 6.03, 33.49], [3.03, 4.39, 32.79]], "relaxed_positions_A": [[5.56, 5.59, 7.67], [0.2, 2.62, 8.1], [4.19, 0.56, 9.32], [1.39, 0.6, 9.37], [5.47, 5.81, 9.5], [1.31, 2.52, 9.56], [1.38, 4.46, 9.7], [4.21, 4.48, 9.65], [0.03, 2.36, 10.88], [2.75, 2.42, 10.94], [5.54, 6.06, 11.49], [2.83, 6.07, 11.53], [1.42, 3.99, 12.67], [4.18, 4.02, 12.67], [2.7, 2.67, 12.86], [4.1, 5.95, 12.86], [4.19, 1.32, 13.03], [1.43, 1.35, 13.05], [2.84, 5.82, 14.2], [0.0, 5.83, 14.21], [2.79, 2.93, 14.79], [0.05, 2.94, 14.79], [4.24, 0.86, 15.95], [1.4, 0.87, 15.96], [5.5, 6.08, 16.14], [1.31, 2.8, 16.14], [1.4, 4.73, 16.31], [4.24, 4.74, 16.32], [0.05, 2.66, 17.48], [2.79, 2.67, 17.49], [0.0, 6.32, 18.06], [2.84, 6.33, 18.07], [1.44, 4.26, 19.23], [4.19, 4.26, 19.24], [2.71, 2.92, 19.41], [4.11, 6.2, 19.41], [4.19, 1.57, 19.59], [1.44, 1.58, 19.6], [2.84, 6.06, 20.76], [0.0, 6.07, 20.76], [2.79, 3.17, 21.34], [0.05, 3.18, 21.35], [4.24, 1.1, 22.5], [1.4, 1.11, 22.51], [5.5, 6.32, 22.69], [1.31, 3.04, 22.69], [1.4, 4.97, 22.86], [4.24, 4.98, 22.87], [0.05, 2.9, 24.03], [2.79, 2.91, 24.04], [0.0, 0.01, 24.61], [2.84, 0.02, 24.62], [1.39, 4.41, 25.97], [4.17, 4.49, 25.85], [2.71, 3.11, 25.98], [4.12, 6.44, 25.95], [4.22, 1.81, 26.07], [1.41, 1.8, 26.17], [2.88, 6.38, 27.32], [0.07, 6.46, 27.26], [2.8, 3.09, 27.92], [4.5, 4.82, 28.97], [4.36, 1.03, 29.43], [1.5, 1.08, 29.48], [0.08, 6.26, 29.18], [1.4, 3.03, 29.3], [1.52, 4.96, 29.04], [2.98, 4.27, 31.11], [0.26, 2.97, 31.02], [0.15, 5.95, 31.13], [4.93, 1.14, 56.34], [3.05, 1.14, 56.06], [3.06, 1.14, 54.13], [4.92, 1.14, 53.11], [3.98, 2.78, 52.13], [3.98, 2.79, 50.22], [4.9, 1.15, 49.87], [3.99, 2.79, 48.04], [4.91, 1.15, 47.69], [4.92, 1.15, 45.78], [3.98, 2.79, 44.78], [0.25, 2.79, 43.78], [0.26, 2.79, 41.87], [3.97, 2.79, 41.52], [3.06, 4.43, 39.69], [3.98, 2.79, 39.34], [3.98, 2.78, 37.42], [3.05, 1.15, 36.43], [4.93, 1.16, 35.4], [4.95, 1.18, 33.46], [0.24, 6.06, 32.88], [4.93, 4.42, 56.34], [3.05, 4.42, 56.06], [3.06, 4.42, 54.13], [4.92, 4.42, 53.11], [3.98, 6.06, 52.13], [3.98, 6.06, 50.22], [4.9, 4.42, 49.87], [3.99, 6.06, 48.04], [4.91, 4.42, 47.69], [4.92, 4.42, 45.78], [3.98, 6.06, 44.78], [0.25, 6.06, 43.78], [0.26, 6.06, 41.87], [3.97, 6.06, 41.52], [3.06, 1.15, 39.69], [3.98, 6.06, 39.34], [3.98, 6.07, 37.41], [3.04, 4.42, 36.45], [4.89, 4.42, 35.42], [4.9, 4.42, 33.52], [0.25, 2.83, 32.77], [2.14, 2.78, 56.34], [0.26, 2.78, 56.06], [0.27, 2.78, 54.13], [2.12, 2.78, 53.11], [1.19, 4.42, 52.13], [1.19, 4.42, 50.22], [2.11, 2.79, 49.87], [1.2, 4.43, 48.04], [2.11, 2.79, 47.69], [2.12, 2.79, 45.78], [1.19, 4.42, 44.78], [3.05, 4.42, 43.78], [3.05, 4.42, 41.87], [1.18, 4.42, 41.52], [0.27, 6.06, 39.69], [1.18, 4.42, 39.34], [1.19, 4.43, 37.42], [0.25, 2.79, 36.45], [2.09, 2.8, 35.42], [2.09, 2.79, 33.5], [3.04, 1.15, 33.11], [2.14, 6.06, 56.34], [0.26, 6.06, 56.06], [0.27, 6.06, 54.13], [2.12, 6.06, 53.11], [1.19, 1.14, 52.13], [1.19, 1.15, 50.22], [2.11, 6.06, 49.87], [1.2, 1.15, 48.04], [2.11, 6.06, 47.69], [2.12, 6.06, 45.78], [1.19, 1.15, 44.78], [3.05, 1.15, 43.78], [3.05, 1.15, 41.87], [1.18, 1.15, 41.52], [0.27, 2.79, 39.69], [1.18, 1.15, 39.34], [1.19, 1.14, 37.42], [0.25, 6.07, 36.44], [2.1, 6.04, 35.41], [2.12, 6.04, 33.48], [3.03, 4.41, 32.78]], "largest_force_eV_per_A": 0.013}, "notes_on_the_results": {"warnings": ["The slab of PdF₄ carries a field, by which its levels are put 0.48 eV lower at the interface than in its middle. The values are less sure for that.", "Alone, the slab of PdF₄ has states deep in its gap, as a face that isn't fully reconstructed does. Its bare levels, the dipole and the work may therefore be far from a real surface's, and so may the line-up where the crystals hardly bond.", "In r²SCAN's narrower gaps the two crystals' bands overlap, so charge that passes between them may make the offsets too small.", "The joined cell has rearranged, moving an atom of F in PdF₄ by 2.3 Å, and another search could end elsewhere.", "The crystals have begun to react or mix, and the values include that. These atoms have lost at least half of their shortest bonds to their own crystal, and are bonded to the other: 1 F of PdF₄ (from Pd to Al).", "The calculated cell of PdF₄ differs in shape from its measured one by over 5%, so the fit and the strains may not be the real crystal's."]}, "run_times": ["structure search with the learned potential PET-MAD and D3 (154 atoms): 390 s on 16 vCPUs (Intel Xeon).", "r²SCAN+rVV10 potentials and edges of a bulk crystal in our DFT code, 2 runs (7 to 10 atoms): 5 to 9 s each on 16 vCPUs (AMD EPYC).", "HSE06 band edges of a bulk crystal in our DFT code, 2 runs (7 to 10 atoms): 17 to 19 s each on 16 vCPUs (AMD EPYC, Intel Xeon).", "r²SCAN+rVV10 relaxation of a slab in our DFT code, 3 runs (70 to 154 atoms): 100 to 696 s each on 16 vCPUs (Intel Xeon).", "r²SCAN+rVV10 single point of a slab in our DFT code, 3 runs (70 to 154 atoms): 41 to 416 s each on 16 vCPUs (Intel Xeon)."]}